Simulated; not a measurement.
{"formula": "Mg14ZnFeO16", "space_group": "Pmmm", "property": "electric field gradients and quadrupole couplings", "method": {"name": "r²SCAN+U (U = 2.5 eV on Fe)", "program": "dft", "known_error": "In our tests on 74 crystals, none a known magnet or with a U, 83 quadrupole couplings lay typically 10% from the measured ones, but small ones can be far off, and in four salts with nearly degenerate d orbitals Fe's Mössbauer splittings were mostly 1.6 to 3 times too large."}, "notes": ["The gradients are for atoms at rest. Vzz is the tensor's principal value of largest size. A coupling is the size of eQVzz/h, for the isotope's tabulated quadrupole moment Q (Stone, IAEA, INDC(NDS)-0833, 2021). A site's number counts its element's sites in the structure's order.", "The gradients are those of the magnetic state, whose order, uneven filling of the orbitals or slight distortion can give a site a gradient or an asymmetry that the structure's symmetry forbids. Where it makes a site's atoms differ, the largest is given. An NQR line leaves out the hyperfine field of that order, which would split it.", "The remaining notes are on the crystal's structure and ground state.", "In our tests on oxides, the gap in r²SCAN with a U missed measured ones by 0.5 eV on average, and was about as often too wide as too narrow.", "r²SCAN+U can choose the wrong magnetic order, or give one to a crystal that really has none."], "caution": "Some of these results are doubtful; see the notes after them.", "structure": {"cell": {"a": 4.205, "b": 8.451, "c": 8.458}, "sites": [["Mg", "1a", 0, 0, 0], ["Mg", "1e", 0, 0.5, 0], ["Mg", "2o", 0.5, 0.2495, 0], ["Mg", "2p", 0.5, 0.2471, 0.5], ["Mg", "2s", 0.5, 0, 0.2496], ["Mg", "2t", 0.5, 0.5, 0.2474], ["Mg", "4u", 0, 0.2499, 0.25], ["Zn", "1c", 0, 0, 0.5], ["Fe", "1g", 0, 0.5, 0.5], ["O", "1b", 0.5, 0, 0], ["O", "1d", 0.5, 0, 0.5], ["O", "1f", 0.5, 0.5, 0], ["O", "1h", 0.5, 0.5, 0.5], ["O", "2m", 0, 0.2496, 0], ["O", "2n", 0, 0.2462, 0.5], ["O", "2q", 0, 0, 0.2456], ["O", "2r", 0, 0.5, 0.2438], ["O", "4v", 0.5, 0.2503, 0.251]], "relaxed_in": "r²SCAN+U (U = 2.5 eV on Fe)", "starting_structure": "a calculated one from the Materials Project"}, "values": {"sites": {"Mg1": {"Vzz_1e21_V_per_m2": -0.24, "asymmetry": 0.41, "isotope": "25Mg", "quadrupole_coupling_size_MHz": 1.15, "highest_NQR_line_MHz": 0.333}, "Mg2": {"Vzz_1e21_V_per_m2": -0.49, "asymmetry": 0.36, "isotope": "25Mg", "quadrupole_coupling_size_MHz": 2.38, "highest_NQR_line_MHz": 0.696}, "Mg3": {"Vzz_1e21_V_per_m2": 0.23, "asymmetry": 0.97, "isotope": "25Mg", "quadrupole_coupling_size_MHz": 1.12, "highest_NQR_line_MHz": 0.298}, "Mg4": {"Vzz_1e21_V_per_m2": 0.22, "asymmetry": 0.49, "isotope": "25Mg", "quadrupole_coupling_size_MHz": 1.06, "highest_NQR_line_MHz": 0.306}, "Mg5": {"Vzz_1e21_V_per_m2": -0.163, "asymmetry": 0.28, "isotope": "25Mg", "quadrupole_coupling_size_MHz": 0.786, "highest_NQR_line_MHz": 0.232}, "Mg6": {"Vzz_1e21_V_per_m2": 0.186, "asymmetry": 0.52, "isotope": "25Mg", "quadrupole_coupling_size_MHz": 0.894, "highest_NQR_line_MHz": 0.256}, "Mg7": {"Vzz_1e21_V_per_m2": -0.147, "asymmetry": 0.6, "isotope": "25Mg", "quadrupole_coupling_size_MHz": 0.709, "highest_NQR_line_MHz": 0.2}, "Zn": {"Vzz_1e21_V_per_m2": 1.43, "asymmetry": 0.99, "isotope": "67Zn", "quadrupole_coupling_size_MHz": 4.22, "highest_NQR_line_MHz": 1.12}, "Fe": {"Vzz_1e21_V_per_m2": 18.9, "asymmetry": 0.02}, "O1": {"Vzz_1e21_V_per_m2": -0.28, "asymmetry": 0.4, "isotope": "17O", "quadrupole_coupling_size_MHz": 0.176, "highest_NQR_line_MHz": 0.051}, "O2": {"Vzz_1e21_V_per_m2": 3.5, "asymmetry": 0.11, "isotope": "17O", "quadrupole_coupling_size_MHz": 2.17, "highest_NQR_line_MHz": 0.648}, "O3": {"Vzz_1e21_V_per_m2": 0.3, "asymmetry": 0.8, "isotope": "17O", "quadrupole_coupling_size_MHz": 0.188, "highest_NQR_line_MHz": 0.051}, "O4": {"Vzz_1e21_V_per_m2": 2.62, "asymmetry": 0.01, "isotope": "17O", "quadrupole_coupling_size_MHz": 1.62, "highest_NQR_line_MHz": 0.486}, "O5": {"Vzz_1e21_V_per_m2": -0.192, "asymmetry": 0.72, "isotope": "17O", "quadrupole_coupling_size_MHz": 0.119, "highest_NQR_line_MHz": 0.033}, "O6": {"Vzz_1e21_V_per_m2": 3.18, "asymmetry": 0.25, "isotope": "17O", "quadrupole_coupling_size_MHz": 1.97, "highest_NQR_line_MHz": 0.584}, "O7": {"Vzz_1e21_V_per_m2": 1.42, "asymmetry": 0.04, "isotope": "17O", "quadrupole_coupling_size_MHz": 0.877, "highest_NQR_line_MHz": 0.263}, "O8": {"Vzz_1e21_V_per_m2": 1.06, "asymmetry": 0.75, "isotope": "17O", "quadrupole_coupling_size_MHz": 0.656, "highest_NQR_line_MHz": 0.181}, "O9": {"Vzz_1e21_V_per_m2": -0.13, "asymmetry": 0.2, "isotope": "17O", "quadrupole_coupling_size_MHz": 0.08, "highest_NQR_line_MHz": 0.024}}}, "ground_state": {"method": "r²SCAN+U", "program": "dft", "energy_above_hull_meV_per_atom": 10, "magnetic_order": "antiferromagnetic"}, "notes_on_the_results": {"notes": ["Where the asymmetry is near 1, Vzz's sign and axis say little.", "The remaining notes are on the crystal's structure and ground state.", "The lowest calculated mixture of competing phases rests on the fitted energy of Fe, with which that metal's compounds are usually off by 0.1 eV for each of its atoms, and seldom by over 0.3. Alloys and other metal-rich compounds of Fe are left out in r²SCAN+U, and one of them might lower the mixture.", "The electrons with a U may settle in several states, and the search for others didn't end, so a lower one may have been missed."]}, "run_times": {"this_property": ["r²SCAN+U single point with electric field gradients (64 atoms, 96 k-points, spin-polarised): 91 s on 16 vCPUs (AMD EPYC)."]}}